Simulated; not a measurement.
{"formula": "Ag3US4", "space_group": "P2/c", "property": "band gap", "method": {"name": "HSE06, without phonons or spin–orbit coupling", "program": "dft", "known_error": "We have no test on such magnets, and in our tests on four magnetic dioxides of actinides HSE06 missed the measured gap by 0.3 eV on average."}, "notes": ["Whether the gap is direct is judged in the zone of the magnetic cell, which is twice as large as the crystal's primitive cell and folds its bands.", "Spin–orbit coupling, which is left out, splits a partly filled f shell, and may change this gap markedly.", "The remaining notes are on the crystal's structure and ground state.", "A partly filled 5f shell has several states in r²SCAN, and a calculation can end in one that is up to 0.1 eV per atom above the lowest, with another gap and another ranking of the magnetic orders.", "The ground state's moments on uranium are the spins alone, without the orbital moments that spin–orbit coupling brings. The real moments on uranium, and their order, may be quite different, or they may vanish.", "r²SCAN puts the filled 5f levels of uranium too high and the empty ones too low, so the real gap may be much wider than r²SCAN's.", "r²SCAN can choose the wrong magnetic order, or give one to a crystal that really has none."], "caution": "The crystal's structure or ground state is in some doubt; see the notes after the results.", "values": {"band_gap_eV": 0.93, "gap_type": "indirect, but nearly direct", "least_direct_gap_eV": 0.95, "band_gap_with_spin_orbit_eV": null}, "structure": {"cell": {"a": 6.588, "b": 7.761, "c": 6.796, "beta": 110.19}, "sites": [["Ag", "2e", 0, 0.1348, 0.25], ["Ag", "2e", 0, 0.6375, 0.25], ["Ag", "2f", 0.5, 0.3769, 0.25], ["U", "2f", 0.5, 0.8494, 0.25], ["S", "4g", 0.2425, 0.3753, 0.5118], ["S", "4g", 0.2697, 0.1093, 0.0003]], "relaxed_in": "r²SCAN", "starting_structure": "a guess, made by putting other elements into another crystal's structure, and relaxing or resizing it with learned potentials"}, "ground_state": {"method": "r²SCAN", "program": "dft", "energy_above_hull_meV_per_atom": 0, "band_gap_eV": 0.26, "band_gap_with_spin_orbit_eV": 0.2, "magnetic_order": "antiferromagnetic"}, "notes_on_the_results": {"notes": ["HSE06 with spin–orbit coupling isn't set up here for magnets. The change that the coupling makes in r²SCAN would leave a gap of 0.87 eV, but what it does to this partly filled shell there needn't hold in HSE06.", "The remaining notes are on the crystal's structure and ground state.", "The ground state's band edges weren't searched for again with spin–orbit coupling, so its gap with that may be too wide."]}, "run_times": {"this_property": ["HSE06 single point with band energies, 5 runs (32 atoms, 12 k-points, spin-polarised): from 14 min to 29 min (both of those: bands at 10 k-points) on 32 vCPUs (Intel Xeon), summing to 1.7 h.", "PBEsol+U single point, with its SCF unconverged (32 atoms, 4 k-points, spin-polarised): 2.8 min on 4 vCPUs (Intel Xeon).", "PBEsol+U single point, 2 runs (32 atoms, 4 k-points, spin-polarised): 73 s to 8.0 min each on 4 vCPUs (Intel Xeon).", "PBEsol+U search for the lowest filling of the orbitals (32 atoms, 4 k-points, spin-polarised, light settings): 12 min on 16 vCPUs (AMD EPYC).", "Together these used 58 vCPU-hours."]}}